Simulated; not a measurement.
{"formula": "K2NpO2Br4", "space_group": "C2/m", "property": "band gap", "method": {"name": "HSE06, without phonons or spin–orbit coupling", "program": "dft", "known_error": "We have no test on such magnets, and in our tests on four magnetic dioxides of actinides HSE06 missed the measured gap by 0.3 eV on average."}, "notes": ["Whether the gap is direct is judged in the zone of the magnetic cell, which is twice as large as the crystal's primitive cell and folds its bands.", "Spin–orbit coupling, which is left out, splits a partly filled f shell, and may change this gap markedly.", "The remaining notes are on the crystal's structure and ground state.", "A partly filled 5f shell has several states in r²SCAN, and a calculation can end in one that is up to 0.1 eV per atom above the lowest, with another gap and another ranking of the magnetic orders.", "The ground state's moments on neptunium are the spins alone, without the orbital moments that spin–orbit coupling brings. The real moments on neptunium, and their order, may be quite different, or they may vanish.", "r²SCAN puts the filled 5f levels of neptunium too high and the empty ones too low, so the real gap may be much wider than r²SCAN's, as it was by 1.5 to 2 eV in our tests of three dioxides.", "r²SCAN+rVV10 can choose the wrong magnetic order, or give one to a crystal that really has none."], "structure": {"cell": {"a": 11.541, "b": 7.76, "c": 5.599, "beta": 90.07}, "sites": [["K", "4i", 0.3509, 0, 0.7457], ["Np", "2a", 0, 0, 0], ["O", "4i", 0.1114, 0, 0.2117], ["Br", "8j", 0.1188, 0.2616, 0.7527]], "relaxed_in": "r²SCAN+rVV10", "starting_structure": "a calculated one, made by putting other elements into a structure from the Materials Project or the Crystallography Open Database and relaxing it with the learned potential PET-OMat"}, "values": {"band_gap_eV": 2.86, "gap_type": "direct", "least_direct_gap_eV": 2.86, "band_gap_with_spin_orbit_eV": null, "sizes_of_the_largest_moments_within_atomic_spheres_μB": {"Np": 0.81}}, "ground_state": {"method": "r²SCAN+rVV10", "program": "dft", "energy_above_hull_meV_per_atom": 22, "band_gap_eV": 1.28, "band_gap_with_spin_orbit_eV": 0.92, "magnetic_order": "antiferromagnetic"}, "notes_on_the_results": {"notes": ["HSE06 with spin–orbit coupling isn't set up here for magnets. The change that the coupling makes in r²SCAN+rVV10 would leave a gap of 2.49 eV, but what it does to this partly filled shell there needn't hold in HSE06."]}, "run_times": {"this_property": ["HSE06 single point with band energies, 2 runs (18 atoms, 18 k-points, bands at 6 k-points, spin-polarised): 6.2 to 6.5 min each on 32 vCPUs.", "PBEsol+U single point, 2 runs (18 atoms, 9 k-points, spin-polarised): 10 to 16 s each on 4 vCPUs (AMD EPYC).", "PBEsol+U search for the lowest filling of the orbitals (18 atoms, 9 k-points, spin-polarised, light settings): 48 s on 4 vCPUs (AMD EPYC).", "Together these used 6.8 vCPU-hours."]}}